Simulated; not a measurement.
{"step": "Ir(C2H5)(CO)3* → Ir(C2H4)(CO)3* + H*", "face": "Ir(111)", "about": "Part of a network of reactions for the thermal atomic layer deposition of Ir on itself. The slab was cut from the crystal at rev-vdW-DF2's lattice (a = 3.859 Å), and is 11.1 Å thick, with its lowest 67% of atoms held. In rev-vdW-DF2's tests of this slab with Cl, CO and an adatom, a finer k-mesh than the energies' moved an energy of adsorption by up to 0.02 eV (1.0%), a wider cell (where the site was the same) by 0.05 eV (2.3%), and more held layers by 0.06 eV (2.9%), where the percentages are of those energies' mean size.", "method": "Plane-wave PAW DFT in our DFT code. rev-vdW-DF2 made the structures and vibrations, from starts that learned potentials proposed, and r²SCAN+rVV10, optB88-vdW and RPBE are single points on those structures. optB88-vdW is close kin to rev-vdW-DF2, so their agreement shows little, and RPBE has no dispersion, so it binds large fragments too weakly. A star marks what is adsorbed. Each fragment is alone in its cell on a clean face, where a film that grows is crowded and rough. Energies are electronic, with no zero-point energy unless they say so. The slab is Ir96, with its lowest 64 atoms held, in a cell of 1.03 nm² by 30 Å, with a dipole correction. Its k-mesh is 2×2 shifted for structures and 3×3 shifted for energies, which are extrapolated from a Gaussian smearing of 0.2 eV. Each energy had a search for lower electronic states. rev-vdW-DF2's also tested for a magnet, and the other methods have spin only where it found one. Wavenumbers are with the slab held still, so by the reduced mass the stretch of a bond to one of its atoms is too low, by up to about half where that atom is much the lighter. Reactants and products are each at their lowest found, and apart, from runs that aren't among those timed here. Atoms count as bonded within 1.22 times the sum of their covalent radii plus 0.1 Å, and hollows of different stacking aren't told apart.", "search": "The learned potential PET-MAD began 18 scans and 40 guesses with the bonds half made, and refined the lowest, which it also tried at 24 other places. Another learned potential climbed from 32 copies of the lowest tops. DFT tried 3 of the lowest paths, and a lower one may exist. Moves between sites and conformers are taken to be faster than the step. One calculator jumped between all these structures, which is the likely cause of any warning on its trajectory's energy.", "known_errors": ["Against 15 barriers of small molecules on Ru, Rh, Ir and NiAl, derived from measurements (three are those of functionals that match molecular beams, one of them RPBE), the mean absolute error was 0.41 eV (46% of the mean size) in rev-vdW-DF2, 0.50 (55%) in r²SCAN+rVV10, 0.35 (39%) in optB88-vdW and 0.16 (18%) in RPBE. On average rev-vdW-DF2 put the 7 from the gas 0.56 eV (77%) too low, the 5 splittings on the surface 0.29 eV (31%) too low and the 3 recombinations 0.28 eV (22%) too high. In rev-vdW-DF2, 29 differences between them of over 0.2 eV (0.87 on average) were 58% off, and 86% had the right sign. So rev-vdW-DF2 missed our pass mark (0.2 eV and 25%, with differences under 50% off and 85% right in sign). RPBE met it. Trends between faces are barely tested. No measured case had a halogen, a precursor or a large ligand, or was on Mo or a silicide.", "In all 26 whole reactions that were checked against tabulated enthalpies (of metal halides, carbonyls and RuO₄), all four methods put the way from the gaseous precursor to the film too far uphill, by a mean 1.6 to 1.9 eV a molecule (47% to 57% of the mean size). Their spread doesn't show this error, and how it's shared among the steps is unknown.", "A random 162 steps were searched again on PET-MAD alone, about three times as hard and from another seed. In rev-vdW-DF2 its top was over 0.1 eV lower (about 14% of a typical barrier) in 24, and that much higher in 11. Only 10 of the lower ones were converged saddles that lead to the products, and those were at most 0.5 eV lower.", "As a test of the program alone, VASP made r²SCAN+rVV10 single points on the same structures for 1099 steps of smaller fragments without spin. Its barriers differed from our DFT code's by a mean 0.004 eV (0.6% of their mean size), and by at most 0.03."], "outcome": "On the lowest proposed path DFT couldn't converge this step's saddle, so the barrier is only an estimate, which may be too high or too low. The top is no stationary point: DFT relaxed it with its reacting coordinates held where PET-MAD's path was highest, and with springs on any other bond within the adsorbate that was about to part. ", "reaction_energy_eV": {"rev-vdW-DF2": -0.36, "r²SCAN+rVV10": -0.41, "optB88-vdW": -0.32, "RPBE": -0.23, "range": "0.18 eV, 55% of their mean size (0.09 eV without RPBE)", "signs": "agree"}, "in_rev-vdW-DF2": {"apart": {"Ir(C2H5)(CO)3*": "Ir to 3 Ir; C to 1 Ir (×2); C to 3 Ir", "Ir(C2H4)(CO)3*": "Ir to 3 Ir; C to 1 Ir (×2); C to 3 Ir", "H*": "H to 1 Ir"}, "at_the_top": {"bonds_to_the_slab_Å": {"Ir1–Ir(s)": [2.65, 2.74, 2.83], "C9–Ir(s)": [2.04], "C11–Ir(s)": [1.89], "C13–Ir(s)": [2.04, 2.08, 2.1]}, "own_bonds_Å": {"Ir1–C2": 2.14, "Ir1–C5": 2.21, "C2–C5": 1.43, "Ir1–H6": 1.63, "Ir1–C9": 1.97, "C9–O10": 1.19, "Ir1–C11": 2.37, "C11–O12": 1.17, "Ir1–O14": 2.22, "C13–O14": 1.26}, "bader_charge_e": -0.38, "bader_charges_e": {"Ir1": 0.56, "C2": -0.09, "C5": -0.06, "C9": 0.8, "O10": -1.09, "C11": 0.88, "O12": -1.09, "C13": 0.49, "O14": -1.05}, "work_function_eV": {"clean": 5.75, "with_it": 5.09}, "d_band_centre_of_the_bonded_atoms_when_clean_eV": -2.13, "largest_move_of_a_slab_atom_Å": 0.31, "wavenumbers_cm-1": "396i 41 45 65 86 95 128 134 154 221 223 233 302 323 387 402 409 443 447 462 483 495 518 565 580 795 834 977 982 1091 1167 1199 1385 1414 1459 1759 1874 2076 3013 3032 3094 3122", "structure_Å": "Ir1 0.00 0.00 2.33; C2 -1.43 1.26 3.31; H3 -1.18 2.31 3.10; H4 -2.45 0.98 3.07; C5 -0.72 0.57 4.34; H6 0.45 -0.53 3.80; H7 -1.23 -0.24 4.87; H8 0.03 1.11 4.92; C9 -1.31 -1.47 2.20; O10 -1.92 -2.18 2.93; C11 1.93 -1.36 2.15; O12 2.54 -1.73 3.08; C13 1.55 1.99 1.35; O14 1.42 1.70 2.56; Ir(s) -1.24 -1.17 0.18; Ir(s) 1.58 -1.19 0.30; Ir(s) 0.12 1.24 -0.01; Ir(s) 2.97 1.22 0.04; Ir(s) 1.53 3.61 0.11"}}, "notes": ["Another path has a saddle in rev-vdW-DF2, at +0.94 eV from this top.", "Past the top further bonds part, to give IrH(C2H4)(CO)2* + CO*, so the path doesn't end at the equation's products, and any backward rate follows only from detailed balance."], "doubts": ["Some of these results are doubtful; see the notes after them."], "notes_on_the_results": {"doubts": ["Ir(C2H5)(CO)3* has a ligand that touches its Ir only by another atom than the usual C, which is 2.69 Å away.", "Ir(C2H4)(CO)3* has a ligand that touches its Ir only by another atom than the usual C, which is 2.73 Å away."]}, "run_times": ["a search for a fragment's poses with the learned potential PET-MAD (110 atoms): 1,360 s on 16 vCPUs (AMD EPYC).", "a search for a step's saddles with the learned potential PET-MAD (110 atoms): 1,995 s on 16 vCPUs (AMD EPYC).", "rev-vdW-DF2 search for a saddle and its ends in our DFT code, with the learned potential PET-MAD choosing the steps, 2 runs (110 atoms): 774 to 5,235 s each on 16 vCPUs (AMD EPYC).", "rev-vdW-DF2 relaxation of a slab in our DFT code (96 atoms): 58 s on 16 vCPUs (AMD EPYC).", "rev-vdW-DF2 single point on a slab in our DFT code, with a search for lower electronic states, 3 runs (96 to 110 atoms): 37 to 591 s each on 16 vCPUs (AMD EPYC).", "r²SCAN+rVV10 single point on a slab in our DFT code, with a search for lower electronic states, 2 runs (96 to 110 atoms): 276 to 547 s each on 16 vCPUs (AMD EPYC, Intel Xeon).", "optB88-vdW single point on a slab in our DFT code, with a search for lower electronic states, 2 runs (96 to 110 atoms): 70 to 161 s each on 16 vCPUs (AMD EPYC).", "RPBE single point on a slab in our DFT code, with a search for lower electronic states, 2 runs (96 to 110 atoms): 52 to 59 s each on 16 vCPUs (AMD EPYC).", "searches for saddles and their ends with a learned potential, and not DFT (110 atoms): 21 s on one shared H100.", "rev-vdW-DF2 force constants of an adsorbate by finite differences in our DFT code, 3 runs (110 atoms): 902 to 1,777 s each on 16 vCPUs (AMD EPYC, Intel Xeon)."]}